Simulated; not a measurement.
{"formula": "Rh2MnIn", "space_group": "P4/mmm", "property": "Bader charges", "method": {"name": "r²SCAN, with Bader's analysis of the density", "program": "our DFT code", "known_error": "In our tests on over 100 crystals, our DFT code's and VASP's mean charges of an element differed by 0.01 e in the median, and by about 0.3 e at most, in perchlorates, where our DFT code's match a calculation with all the electrons."}, "notes": ["A Bader charge is not an oxidation state: in a salt it's usually smaller, and in an alloy it also counts how the atoms share the space.", "Our own script averages the atoms' charges, and gives any maximum of the density on a bond between two like atoms of a non-metal or metalloid to those atoms.", "Electrons between the atoms, as in an electride, count as an atom's unless the density has a maximum there.", "The remaining notes are on the crystal's structure and ground state.", "r²SCAN can give a metal moments that are too large, or that the real one lacks, and can choose the wrong order."], "caution": "The crystal's structure or ground state is in some doubt; see the notes after the results.", "values": {"mean_charges_e": {"Rh": -0.75, "Mn": 0.84, "In": 0.65}, "mean_basin_volumes_Å3": {"Rh": 17.9, "Mn": 10.8, "In": 14.6}}, "structure": {"cell": {"a": 3.129, "c": 6.233}, "sites": [["Rh", "2g", 0, 0, 0.2388], ["Mn", "1c", 0.5, 0.5, 0], ["In", "1d", 0.5, 0.5, 0.5]], "relaxed_in": "r²SCAN", "starting_structure": "a calculated one from the Open Quantum Materials Database"}, "ground_state": {"method": "r²SCAN", "program": "our DFT code", "energy_above_hull_meV_per_atom": 27, "magnetic_order": "ferromagnetic", "kind_of_order_is_decided_in_this_method": false}, "notes_on_the_results": {"notes": ["The remaining notes are on the crystal's structure and ground state.", "The crystal lies 27 meV per atom above another structure of this formula, one from the Materials Project in space group Fm-3m.", "The magnetic order is undecided, since the lowest states are too close to rank with confidence."]}, "run_times": {"this_property": ["Our DFT code, r²SCAN single point with Bader charges (4 atoms, 3,600 k-points, spin-polarised): 94 s on 4 vCPUs (Intel Xeon)."]}}